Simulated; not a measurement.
{"formula": "CoNi2IrAl4", "space_group": "R-3m", "property": "Bader charges", "method": {"name": "r²SCAN, with Bader's analysis of the density", "program": "our DFT code", "known_error": "In our tests on over 100 crystals, our DFT code's and VASP's mean charges of an element differed by 0.01 e in the median, and by about 0.3 e at most, in perchlorates, where our DFT code's match a calculation with all the electrons."}, "notes": ["Sites are numbered by element in the order of the structure's list, and are given only where an element's atoms differ by 0.05 e or more.", "A Bader charge is not an oxidation state: in a salt it's usually smaller, and in an alloy it also counts how the atoms share the space.", "Our own script averages the atoms' charges, and gives any maximum of the density on a bond between two like atoms of a non-metal or metalloid to those atoms.", "Electrons between the atoms, as in an electride, count as an atom's unless the density has a maximum there.", "The values leave out spin–orbit coupling.", "The remaining notes are on the crystal's structure and ground state.", "r²SCAN puts the magnetic metals Cr, Fe and Co too low in energy beside many of their compounds, so one that has been made can seem unstable, most of all where that element is among its competing phases.", "r²SCAN can give a metal moments that are too large, or that the real one lacks, and can choose the wrong order."], "structure": {"cell": {"a": 4.112, "c": 20.135}, "sites": [["Co", "3a", 0, 0, 0], ["Ni", "6c", 0, 0, 0.2497], ["Ir", "3b", 0, 0, 0.5], ["Al", "6c", 0, 0, 0.1223], ["Al", "6c", 0, 0, 0.3725]], "relaxed_in": "r²SCAN", "starting_structure": "a calculated one from the Alexandria database"}, "values": {"mean_charges_e": {"Co": -1.95, "Ni": -1.34, "Ir": -3.44, "Al": 2.02}, "charges_of_unlike_sites_e": {"Al1": 2.1, "Al2": 1.93}, "mean_basin_volumes_Å3": {"Co": 18.7, "Ni": 16.0, "Ir": 26.7, "Al": 5.2}}, "ground_state": {"method": "r²SCAN", "program": "our DFT code", "energy_above_hull_meV_per_atom": 32, "magnetic_order": "ferromagnetic"}, "run_times": {"this_property": ["Our DFT code, r²SCAN single point with Bader charges (8 atoms, 1,600 k-points, spin-polarised): 38 s on 16 vCPUs (AMD EPYC)."]}}